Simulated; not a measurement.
{"formula": "SrTeCl6", "space_group": "R-3", "property": "relaxed structure and formation energy", "method": {"name": "r²SCAN+rVV10", "program": "dft"}, "notes": ["A learned potential took the relaxation's first steps, and DFT finished it. No distortion of lower symmetry was looked for, except any that an order of spins or orbitals brings, so the crystal may be unstable against one.", "The values with spin–orbit coupling rest on a further run, with no atom moved. All the others leave it out.", "The hull is built from a list of measured and predicted phases of these elements, in the same method. Most of those were relaxed by a learned potential and then loosely by DFT, which in a few left the potential's cell as it was.", "Our list of phases has no other structure of this formula, so none was compared.", "The gap of a halide in r²SCAN+rVV10 is typically 25 to 35% too narrow, by our tests.", "With spin–orbit coupling a gap in r²SCAN+rVV10 is usually too narrow, so it needn't be nearer the real one than the gap without."], "structure": {"cell": {"a": 6.564, "c": 18.426}, "sites": [["Sr", "3a", 0, 0, 0], ["Te", "3b", 0, 0, 0.5], ["Cl", "18f", -0.0026, 0.3668, 0.0879]], "relaxed_in": "r²SCAN+rVV10", "before_relaxation": {"source": "a calculated one from the Alexandria database", "space_group": "R-3", "cell": {"a": 6.806, "c": 18.778}, "sites": [["Sr", "3a", 0, 0, 0], ["Te", "3b", 0, 0, 0.5], ["Cl", "18f", 0.015, 0.3661, 0.0883]]}}, "values": {"formation_energy_eV_per_atom": -1.534, "energy_above_hull_meV_per_atom": 67, "cohesive_energy_eV_per_atom": 3.07, "band_gap_eV": 3.2, "gap_is_direct": true, "least_direct_gap_eV": 3.2, "density_g_per_cm3": 3.1, "volume_Å3_per_atom": 28.64, "magnetic_order": "none", "formation_energy_with_spin_orbit_eV_per_atom": -1.527, "band_gap_with_spin_orbit_eV": 2.94, "least_direct_gap_with_spin_orbit_eV": 2.94, "dimensions_of_bonding": 3, "is_polar": false, "nearest_neighbours_Å": {"Te–Cl": 2.55, "Sr–Cl": 2.91}, "neighbours": {"Sr": "6 Cl at 2.91 Å [SrCl₆ octahedron]", "Te": "6 Cl at 2.55 Å [TeCl₆ octahedron]", "Cl": "1 Te at 2.55 Å and 1 Sr at 2.91 Å"}, "lowest_mixture_of_other_formulas": [{"formula": "TeCl4", "space_group": "C2/c", "share_of_atoms": 0.625, "formation_energy_eV_per_atom": -0.803, "structure_is_from": "the Materials Project"}, {"formula": "SrCl2", "space_group": "Pnma", "share_of_atoms": 0.375, "formation_energy_eV_per_atom": -2.932, "structure_is_by_analogy": true}], "energy_above_that_mixture_meV_per_atom": 67}, "notes_on_the_results": {"notes": ["Through its 6 Cl, Sr shares corners with 6 Te. Through its 6 Cl, Te shares corners with 6 Sr.", "The formation energy is relative to fcc Sr (ferromagnetic in r²SCAN+rVV10, unlike the real metal; the moments lower that metal by about 8 meV per Sr atom), trigonal Te and Cl₂ molecules.", "The SrCl₂ in the mixture lies 9 meV per atom below a measured form, which is in space group Fm-3m (COD 1541509).", "No moments survive from a start with parallel spins.", "The band gap is direct, at the zone-boundary point k = (0.5, 0, 0.5). The valence bands are as high at a point near k = (0.36, 0, 0.1), to within 0.01 eV. Here k is in the reciprocal axes of the conventional cell."], "on_the_method": {"known_error": "On compounds with a large volume per atom in our tests, it missed measured formation enthalpies by 0.06 eV per atom and volumes by 1.7% on average. Its competing phases and elements may have used any of our builds. Put on one zero, their energies agreed within 0.13 meV per atom in nine of ten, but about one magnetic run in fifty ended in another state."}}, "run_times": {"relaxation_and_ground_state": ["The learned potential PET-MAD, first guess at the structure, which DFT may not use (8 atoms): 8 s on 4 vCPUs (AMD EPYC).", "r²SCAN+rVV10 single point, 3 runs (8 atoms): from 8 s (3×3×3 k-mesh) to 17 s (196 k-points) on 4 vCPUs (Intel Xeon), summing to 34 s.", "r²SCAN+rVV10 relaxation (8 atoms, 50 k-points, 5 steps): 14 s on 4 vCPUs (Intel Xeon).", "r²SCAN+rVV10 single point with band energies, 3 runs (8 atoms, 50 k-points): from 11 s (bands at 30 k-points) to 21 s (bands at 65 k-points) on 4 vCPUs (Intel Xeon), summing to 45 s.", "r²SCAN+rVV10+SOC single point with band energies, 2 runs (8 atoms, 3×3×3 k-mesh): 8 s (with a search for the band edges over many further k-points) and 10 s (bands at 10 k-points) on 16 vCPUs (Intel Xeon).", "Together these used 12 vCPU-minutes."]}}